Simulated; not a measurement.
{"material": "amorphous ZnSnO₃", "defect": "N in place of O", "method": "These results are calculated by density functional theory, in the hybrid HSE06 unless a key names another functional. The film is modelled by 6 periodic cells, with no surface, which were chosen from 8 for a low energy and a wide gap. First the learned potential PET-MAD-S 1.6 quenched them from the melt at about 60 K/ps, with springs to keep hot anions from pairing. r²SCAN then aged each by keeping whichever of over 100 local disturbances lowered it, and r²SCAN+rVV10 relaxed it to zero stress. Plain r²SCAN then relaxed its atoms once more. Each site is a random O atom of a cell. The film only relaxes about the defect, and isn't melted or annealed with it, so an impurity that was there during growth may be bonded otherwise. Our plane-wave PAW DFT code relaxed each charge at fixed volume and spin, first in r²SCAN (500 eV) from distorted starts and from the neighbouring charges' structures, and then in HSE06 (450 eV) from the best of those, at the k-point (¼, ¼, ¼), with Γ too for the band edges. Spin–orbit coupling and zero-point motion are left out. Charged cells have Kumagai and Oba's correction, and vertical levels that of Gake et al., both in our own code, with the film's dielectric constants from perturbation theory in r²SCAN, at Γ in one to three of its cells.", "known_error": "In our tests, mostly on vacancies, H and main-group guests in oxides and nitrides, a site's thermodynamic level in HSE06 moved by 0.05 eV in VASP at the same structures (root mean square), by 0.2 in a cell four times as large, and by 0.2 with 60% more starts, which moved a mean of six sites by 0.1. Most hardly moved, and a few by 1 eV or more. Those starts moved HSE06's vertical levels by 0.4 eV, and formation energies in both HSE06 and r²SCAN by 0.2, apart from two sites in Si₃N₄. Where we compared them, HSE06's gaps of such cells lay from about 1.5 eV under measured ones (SiO₂ and AlN) to about 1 over (Nb₂O₅), so whether a level near an edge is in a real film's gap isn't settled.", "check_against_measurements": "In HSE06, eleven vertical levels in amorphous oxides were 0.9 eV from measured absorption, photoemission and detrapping energies (root mean square), which misses our bar of 0.6, though an absorption also has the attraction that these leave out. The error in a change was 1.2 eV, against 2.1 for predicting none. HSE06's thermodynamic levels in two silicate glasses failed against redox potentials in melts: under 80% of pairs were in order, and changes were worse than predicting none. A melt compensates each charge and these cells don't, and the errors follow the defect's charge, by about 1 eV for each unit.", "definitions": "A level is the Fermi level at which two relaxed charges are equal in energy, whatever barrier lies between them. A vertical level keeps the atoms of its first charge, and has no attraction between electron and hole. Each method's edges are its own highest filled and lowest empty levels of the same cell with nothing added. They can be tail states, and they and the film's own traps can lie on the miscoordinated atoms that a fast quench leaves. U is the level at which a charge gains an electron less that at which it loses one. It is given only at sites where every carrier is on or beside the defect, so its mean needn't be the difference of the mean levels. A carrier counts as spread if under about half of it lies in a sphere of 15 atoms' volume. So small a cell can't hold a shallow, hydrogen-like state. A state with no unpaired electron is spin-restricted. Each method has its own state of each charge, which is the lowest that it found, except that one with a spread carrier has to be 0.7 eV lower to count, and one with a carrier trapped elsewhere 0.5 eV. Charges that weren't tried can be lower, as the film itself can trap further carriers. A bond is any contact within 0.45 Å of the covalent radii's sum that no third atom bridges at over 80°. Formation energies have the Fermi level at the method's own valence edge, and exchange atoms with N₂ molecules and O₂ molecules. They leave out what the glass itself gained, where undoing the defect shows a gain. An atom's spin or share is that in its Voronoi cell.", "charges_tried": ["+1", "0", "−1"], "site": "6 of 6", "place_angstrom": [9.34, 4.28, 7.21], "bonds_of_the_O_that_was_there_in_r2scan": "Zn at 1.93, Sn at 1.99, Zn at 2.01 Å", "the_host_cells_atoms_by_number_of_bonds_in_r2scan": {"O": {"3": 43, "4": 20}, "Sn": {"5": 6, "6": 15}, "Zn": {"4": 16, "5": 5}}, "structure_before_relaxing_made_from_the_r2scan_host": {"lattice_angstrom": [[10.931, -0.06, -0.038], [-0.057, 10.764, -0.009], [-0.039, -0.009, 11.216]], "positions_angstrom": {"O1": [8.85, 0.82, 0.41], "O2": [0.03, 9.98, 2.48], "O3": [3.78, 0.92, 6.0], "O4": [9.13, 6.54, 5.35], "O5": [6.94, 2.47, 2.72], "O6": [0.09, 7.4, 3.5], "O7": [7.5, 9.18, 10.05], "O8": [3.66, 3.14, 4.32], "O9": [6.67, 7.82, 4.94], "O10": [1.49, 5.23, 7.82], "O11": [2.49, 6.38, 4.69], "O12": [9.9, 8.09, 0.79], "O13": [5.19, 1.1, 9.05], "O14": [1.04, 8.43, 9.97], "O15": [1.39, 2.72, 6.97], "O16": [0.16, 9.62, 6.33], "O17": [8.4, 1.33, 8.66], "O18": [10.15, 7.43, 7.9], "O19": [6.67, 2.05, 6.4], "O20": [10.23, 5.59, 9.91], "O21": [7.55, 6.45, 10.49], "O22": [5.57, 5.61, 3.37], "O23": [9.93, 2.51, 2.31], "O24": [7.69, 4.59, 1.11], "O25": [5.06, 8.12, 0.39], "O26": [9.46, 3.15, 10.82], "O27": [7.79, 9.44, 2.19], "O28": [5.07, 5.14, 11.92], "O29": [5.25, 8.93, 8.5], "O30": [4.6, 8.67, 2.99], "O31": [5.09, 5.97, 9.47], "O32": [0.3, 4.28, 4.61], "O33": [3.5, 3.14, 10.13], "O34": [3.05, 5.8, 2.16], "O35": [7.09, 6.81, 7.83], "O36": [1.99, 7.91, 7.73], "O37": [4.65, 6.7, 6.61], "O38": [9.16, 1.73, 5.3], "O39": [0.8, 2.66, 9.71], "O40": [2.32, 9.14, 4.65], "O41": [3.38, 0.27, -0.01], "O42": [0.52, 0.4, 0.07], "O43": [6.07, 10.71, 4.37], "O44": [2.33, 0.14, 8.51], "O45": [4.39, 9.18, 6.18], "O46": [8.46, 4.35, 4.12], "O47": [1.25, 1.35, 3.98], "O48": [6.56, 2.66, 10.96], "O49": [4.16, 3.8, 7.36], "O50": [7.84, 9.45, 6.82], "O51": [10.45, 5.29, 1.55], "O52": [6.58, 4.74, 5.91], "O53": [3.79, 0.43, 2.8], "O54": [4.28, 2.77, 1.44], "O55": [10.21, 10.38, 8.95], "O56": [8.44, 6.71, 2.8], "O57": [9.21, 9.49, 4.53], "O58": [6.89, 4.1, 8.69], "O59": [1.84, 5.34, 10.55], "O60": [5.78, 0.16, 0.94], "O61": [2.3, 8.64, 1.45], "O62": [1.64, 3.3, 1.23], "Sn63": [4.01, 10.29, 4.56], "Sn64": [5.57, 5.25, 7.63], "Sn65": [2.43, 3.54, 8.43], "Sn66": [6.09, 7.77, 9.91], "Sn67": [9.93, 1.39, 9.9], "Sn68": [8.26, 2.65, 1.21], "Sn69": [8.15, 3.34, 5.93], "Sn70": [9.49, 8.31, 6.16], "Sn71": [0.61, 9.2, 0.56], "Sn72": [0.19, 4.24, 11.27], "Sn73": [0.83, 6.62, 9.08], "Sn74": [0.87, 9.58, 8.2], "Sn75": [7.26, 6.0, 4.41], "Sn76": [6.1, 8.25, 6.81], "Sn77": [6.52, 4.71, 10.6], "Sn78": [9.45, 8.53, 2.76], "Sn79": [2.96, 7.67, 6.04], "Sn80": [4.05, 9.67, 1.27], "Sn81": [3.22, 4.43, 0.62], "Sn82": [4.84, 1.62, 10.95], "Sn83": [10.13, 5.52, 3.56], "Zn84": [8.95, 6.29, 0.67], "Zn85": [6.49, 8.99, 3.42], "Zn86": [2.28, 2.12, 5.45], "Zn87": [10.54, 2.41, 4.13], "Zn88": [4.13, 10.63, 7.94], "Zn89": [0.66, 10.25, 4.46], "Zn90": [6.7, 2.13, 8.45], "Zn91": [7.51, 10.12, 0.45], "Zn92": [8.22, 10.15, 8.62], "Zn93": [5.88, 4.02, 2.28], "Zn94": [1.99, 7.36, 3.0], "Zn95": [-0.34, 0.94, 1.79], "Zn96": [8.82, 5.83, 8.37], "Zn97": [3.6, 5.01, 3.98], "Zn98": [4.89, 2.59, 5.84], "Zn99": [4.8, 6.81, 1.9], "Zn100": [5.79, 1.03, 2.75], "Zn101": [7.88, 0.27, 5.33], "Zn102": [1.96, 1.11, 10.2], "Zn103": [0.22, 4.29, 6.56], "Zn104": [2.72, 2.17, 2.69], "N105": [9.34, 4.28, 7.21]}}, "gap_in_hse06_ev": 2.66, "gap_in_r2scan_ev": 1.42, "levels": [{"charges": "+1/0", "above_valence_edge_in_hse06_ev": 1.51, "below_conduction_edge_in_hse06_ev": 1.15, "above_valence_edge_in_r2scan_ev": 0.49}, {"charges": "0/−1", "above_valence_edge_in_hse06_ev": 1.79, "below_conduction_edge_in_hse06_ev": 0.87, "above_valence_edge_in_r2scan_ev": 0.89}], "vertical_levels": [{"from_charge": "0", "to_charge": "−1", "above_valence_edge_in_hse06_ev": 2.96, "below_conduction_edge_in_hse06_ev": -0.3, "notes_on_hse06": ["Here it lies within the conduction band."]}], "u_by_charge_in_hse06_ev": {"0": 0.28}, "gained_by_the_glass_itself_in_hse06_ev": 0.42, "gained_by_the_glass_itself_in_r2scan_ev": 0.37, "states_in_hse06": [{"charge": "+1", "unpaired_electrons": 0, "carriers": "on or beside the defect", "lowest_of_the_charges_tried_at_fermi_levels": "below 1.51 eV", "formation_energy_in_hse06_ev": 2.75, "formation_energy_in_r2scan_ev": 3.68, "correction_included_in_hse06_ev": 0.16, "bonds_of_the_added_N": "O at 1.50, Zn at 2.04, Zn at 2.06, Sn at 2.16 Å", "new_bonds_between_anions": ["O4–N105 at 1.50 Å"], "other_minima": [{"uncorrected_energy_over_this_in_hse06_ev": 0.77, "unpaired_electrons": 2}], "unpaired_electrons_tried_in_either_method": [0, 2], "starts": {"HSE06": 2, "r²SCAN": 23}, "largest_force_ev_per_angstrom": 0.031, "relaxed_positions_of_atoms_that_moved_over_0.15_angstrom": {"O4": [9.14, 6.23, 5.74], "O6": [0.09, 7.18, 3.44], "O9": [6.83, 7.8, 4.98], "O15": [1.36, 2.87, 6.92], "O18": [10.2, 7.6, 8.02], "O38": [9.13, 1.84, 5.45], "O51": [10.45, 5.21, 1.39], "O56": [8.49, 6.63, 2.93], "O57": [9.38, 9.19, 4.54], "Sn69": [8.16, 3.51, 5.95], "Sn78": [9.52, 8.4, 2.73], "Sn83": [10.11, 5.31, 3.33], "Zn84": [9.13, 6.3, 0.39], "Zn96": [8.78, 6.03, 8.5], "Zn101": [7.65, 0.54, 5.62], "Zn103": [0.33, 4.52, 6.42], "N105": [9.36, 5.13, 6.74]}}, {"charge": "0", "unpaired_electrons": 1, "carriers": "on or beside the defect", "lowest_of_the_charges_tried_at_fermi_levels": "above 1.51 eV and below 1.79 eV", "formation_energy_in_hse06_ev": 4.26, "formation_energy_in_r2scan_ev": 4.17, "bonds_of_the_added_N": "Zn at 2.01, Sn at 2.09, Sn at 2.13 Å", "atoms_with_most_spin": [{"atom": "N105", "spin": 0.92}], "other_minima": [{"uncorrected_energy_over_this_in_hse06_ev": 0.38, "unpaired_electrons": 1}, {"uncorrected_energy_over_this_in_hse06_ev": 1.0, "unpaired_electrons": 1, "carriers": "some trapped elsewhere in the film"}], "unpaired_electrons_tried_in_either_method": [1], "starts": {"HSE06": 3, "r²SCAN": 17}, "largest_force_ev_per_angstrom": 0.036, "relaxed_positions_of_atoms_that_moved_over_0.15_angstrom": {"O1": [8.66, 0.71, 0.72], "O4": [9.16, 6.58, 5.51], "O5": [7.06, 2.51, 2.62], "O10": [1.63, 5.15, 8.03], "O13": [4.93, 1.26, 8.99], "O15": [1.56, 2.71, 6.99], "O16": [0.05, 9.62, 6.06], "O17": [8.21, 1.4, 8.79], "O18": [9.81, 8.26, 7.97], "O20": [10.07, 5.9, 9.78], "O21": [7.44, 6.57, 10.59], "O23": [10.12, 2.59, 1.98], "O24": [7.89, 4.55, 0.89], "O26": [9.65, 3.08, 10.63], "O27": [7.6, 8.95, 1.93], "O33": [3.68, 3.38, 10.2], "O35": [7.01, 6.97, 7.94], "O36": [1.66, 7.74, 7.58], "O38": [9.13, 1.72, 5.12], "O39": [1.06, 2.58, 9.63], "O42": [0.51, 0.12, 0.04], "O44": [2.23, -0.15, 8.38], "O50": [7.67, 9.65, 6.79], "O51": [10.55, 5.29, 1.69], "O52": [6.73, 4.79, 6.04], "O55": [10.34, 10.91, 8.57], "O56": [8.48, 6.61, 2.92], "O57": [8.8, 9.45, 4.34], "O59": [1.63, 5.23, 10.87], "O62": [1.87, 3.2, 1.38], "Sn65": [2.61, 3.44, 8.49], "Sn66": [5.95, 7.83, 9.92], "Sn67": [10.05, 2.12, 8.87], "Sn68": [8.23, 2.58, 0.98], "Sn70": [9.28, 8.5, 6.02], "Sn71": [0.65, 9.05, 0.59], "Sn72": [0.2, 3.88, 11.78], "Sn73": [0.97, 6.45, 9.35], "Sn74": [0.62, 9.47, 8.02], "Zn84": [9.1, 6.16, 0.57], "Zn87": [10.53, 2.41, 3.94], "Zn89": [0.73, 10.21, 4.31], "Zn90": [6.53, 2.17, 8.43], "Zn92": [8.39, 10.26, 8.65], "Zn95": [-0.5, 0.79, 1.53], "Zn96": [8.7, 7.04, 9.03], "Zn101": [7.72, 0.38, 5.33], "Zn102": [1.77, 0.75, 10.03], "Zn103": [0.5, 4.32, 6.54], "N105": [9.75, 3.53, 7.32]}}, {"charge": "−1", "unpaired_electrons": 0, "lowest_of_the_charges_tried_at_fermi_levels": "above 1.79 eV", "formation_energy_in_hse06_ev": 6.06, "formation_energy_in_r2scan_ev": 5.06, "correction_included_in_hse06_ev": 0.04, "bonds_of_the_added_N": "Zn at 1.99, Zn at 2.06, Sn at 2.07, Sn at 2.12 Å", "unpaired_electrons_tried_in_either_method": [0], "starts": {"HSE06": 2, "r²SCAN": 11}, "largest_force_ev_per_angstrom": 0.039, "relaxed_positions_of_atoms_that_moved_over_0.15_angstrom": {"O1": [8.57, 0.75, 0.86], "O4": [9.17, 6.43, 5.56], "O13": [4.98, 1.22, 9.03], "O16": [0.1, 9.62, 6.09], "O17": [8.19, 1.36, 8.73], "O18": [10.27, 7.88, 7.95], "O20": [9.97, 5.7, 9.79], "O21": [7.34, 6.57, 10.69], "O23": [10.08, 2.65, 1.96], "O24": [7.86, 4.58, 0.89], "O25": [4.9, 8.19, 0.33], "O26": [9.55, 3.01, 10.6], "O27": [7.62, 9.0, 2.0], "O33": [3.58, 3.4, 10.15], "O38": [9.14, 1.64, 5.06], "O39": [0.95, 2.67, 9.58], "O41": [3.26, 0.36, 0.0], "O42": [0.46, 0.18, 0.05], "O44": [2.28, -0.02, 8.42], "O48": [6.43, 2.74, 10.92], "O55": [10.34, 10.9, 8.54], "O56": [8.46, 6.61, 2.97], "O57": [8.9, 9.33, 4.45], "O59": [1.56, 5.29, 10.71], "Sn67": [9.98, 2.19, 8.75], "Sn68": [8.19, 2.64, 1.02], "Sn69": [8.2, 3.19, 5.9], "Sn72": [0.12, 3.96, 11.6], "Sn73": [0.69, 6.61, 9.16], "Sn74": [0.73, 9.53, 8.03], "Sn82": [4.7, 1.71, 10.95], "Zn84": [9.08, 6.26, 0.38], "Zn87": [10.54, 2.4, 3.89], "Zn89": [0.74, 10.25, 4.33], "Zn90": [6.53, 2.16, 8.43], "Zn92": [8.42, 10.23, 8.71], "Zn95": [-0.55, 0.84, 1.55], "Zn96": [8.67, 5.36, 8.34], "Zn102": [1.71, 0.87, 10.05], "N105": [9.53, 3.74, 7.38]}}]}